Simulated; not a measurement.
{"formula": "CsGdSeS", "space_group": "P6_3mc", "property": "band gap", "method": {"name": "HSE06, without phonons or spin–orbit coupling", "program": "dft", "known_error": "In our tests on 150 semiconductors to which it gave 1 to 4 eV, HSE06 missed the measured gap by 0.3 eV on average, and was up to about 1 eV too narrow in ionic ones."}, "notes": ["Whether the gap is direct is judged in the zone of the magnetic cell, which is twice as large as the crystal's primitive cell and folds its bands.", "HSE06 with spin–orbit coupling isn't set up here for magnets.", "The remaining notes are on the crystal's structure and ground state.", "r²SCAN+rVV10 can choose the wrong magnetic order, or give one to a crystal that really has none."], "values": {"band_gap_eV": 2.8, "gap_type": "direct", "least_direct_gap_eV": 2.8, "band_gap_with_spin_orbit_eV": null}, "structure": {"cell": {"a": 4.176, "c": 16.322}, "sites": [["Cs", "2b", "1/3", "2/3", 0], ["Gd", "2a", 0, 0, 0.2427], ["Se", "2b", "1/3", "2/3", 0.3415], ["S", "2b", "1/3", "2/3", 0.6548]], "relaxed_in": "r²SCAN+rVV10", "starting_structure": "a calculated one from the Open Quantum Materials Database"}, "ground_state": {"method": "r²SCAN+rVV10", "program": "dft", "energy_above_hull_meV_per_atom": 4, "band_gap_eV": 2.3, "magnetic_order": "antiferromagnetic"}, "run_times": {"this_property": ["HSE06 single point with band energies (16 atoms, 18 k-points, bands at 6 k-points, spin-polarised): 90 s on 16 vCPUs (AMD EPYC)."]}}